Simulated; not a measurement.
{"material": "amorphous SiO₂/largely crystalline HfO₂ with an oxide layer of 75% Gd and 25% Lu", "family": "dipole layers between amorphous silica and largely crystalline hafnia", "design": {"dopant": "Gd", "codopant": "Lu", "share": 25}, "added_cations_1e14_per_cm2": {"Gd": 5.44, "Lu": 1.81}, "method": "Learned potentials made this structure. NEP89 quenched the two films, and PET-MAD relaxed them, and then, with every mass set to 25 u, melted the middle of the stack at 5000 K, held it at 3200 K for 4.5 ps, cooled it to 1400 K in 9 ps and then to 100 K, and relaxed it. r²SCAN in VASP at 420 eV (PAW, Γ point, dipole correction) then relaxed it for up to 12 steps, towards 0.12 eV/Å. Atoms tagged 0 stayed where the potentials put them, and those tagged 2 moved as one body. A threshold shift is the vacuum step of a blank, which is the same stack with a layer of HfO₂, less this stack's. The learned potential is poor for open 4f shells, so it melted Y in place of Gd, and only the DFT relaxation tells the two apart. There Gd is trivalent, with its 4f electrons held in the core, so their levels are left out of the gap. Our DFT code has no PAW file of Eu, Gd or Yb with 4f in the core, so VASP calculated these cells. The undoped ones are our DFT code's.", "check_against_measurements": "This method missed its check: for six elements, differences between mean shifts were 0.32 V off, where 0.25 was allowed and predicting no change gives 0.44. That supports a large change's direction, and not its size. The other quantities are unchecked. Measured with Gd alone, in other stacks: about −0.35 V from a cap of unknown dose, though +0.11 V without the gate's silicon overlayer (Caraveo-Frescas et al., Applied Physics Letters, 2012). No measured shift was compared for Lu.", "limits": "There is no silicon channel, gate metal or fixed charge, and the layer was put at the interface by hand. The potentials have no explicit long-range electrostatics. PET-MAD's energies favour large dipoles more than r²SCAN's do, so it probably exaggerates differences between layers. The slab's free faces can set its gap. The melt's height is fixed by an assumed volume for each oxide, which the added thickness mostly repeats.", "note": "This is one small glass. Its step scatters from glass to glass by 0.6 to 1.2 V, depending on the layer, so only the mean of many is a prediction. A state's shares are of its weight inside VASP's PAW spheres, and another division would give other shares.", "zero_of_the_shifts": "The blank only adds HfO₂ to HfO₂, which should shift nothing, yet its vacuum step lies 0.26 ± 0.05 V from that of the stack with no layer, for an unknown cause. So the zero of these shifts is unsure by about that much, and those from the blank were mostly more negative than the measured ones.", "threshold_shift_of_all_cells_V": {"mean": -0.464, "standard_error": 0.085, "cells": 128, "mean_from_the_stack_with_no_layer": -0.2}, "r2SCAN": {"vacuum_step_hafnia_less_silica_eV": -0.898, "slab_gap_eV": 4.112, "highest_filled_state_shares": {"Si": 0.0, "O": 0.92, "Hf": 0.07, "Gd": 0.01, "Lu": 0.0}, "lowest_empty_state_shares": {"Si": 0.0, "O": 0.14, "Hf": 0.86, "Gd": 0.0, "Lu": 0.0}, "threshold_shift_V": -0.498, "largest_force_left_eV_per_angstrom": 0.472, "dopants": {"Gd": {"effective_coordination_number": 5.65, "oxygen_bond_angstrom": 2.297, "share_of_its_oxygens_on_Si": 0.33, "share_of_its_oxygens_on_Hf": 0.7}, "Lu": {"effective_coordination_number": 5.87, "oxygen_bond_angstrom": 2.244, "share_of_its_oxygens_on_Si": 0.17, "share_of_its_oxygens_on_Hf": 0.75}}, "Si_O_Si_bridges": 42, "oxygens_on_one_Si": 11, "O_O_bonds": 0}, "structure_from_the_learned_potentials": {"cell_angstrom": [10.5, 10.5, 29.0], "elements": "Si O O Si O O O O O O O O O O Si O O O O Si O Si O Si O O O Si O O Si O Si Si O O O O O Si O O Si Si Si Si Si O O O O O O Si Si O O O Si Si Si Si O O O O O O Si Si O O O O Hf O O Hf Hf O O Hf O O O O O Hf Hf O O Hf Hf O O Hf O O O O O Hf O O O Hf Hf Hf O O Hf O O O Hf O O O O O O O O Hf O Hf Hf Hf Hf O O O O O O O O Hf Hf Hf Hf O O O O Gd Gd Lu O O Lu Gd O O Gd O O Gd O O O O Gd O", "tags": "10011111001101001000000010101101100110010001010000011001001111001111100122122122222111111222112121112121222112121222112211221121211122121222111111111111111111111111", "positions_angstrom": [[5.67, 5.184, 9.765], [6.033, 1.217, 6.188], [3.886, 8.082, 8.504], [3.092, 3.674, 10.625], [9.072, 4.394, 14.285], [1.06, 6.336, 11.948], [6.132, 10.127, 20.174], [7.101, 4.534, 10.08], [4.447, 2.524, 7.915], [1.002, 2.716, 5.152], [3.525, 5.504, 14.108], [7.392, 1.993, 10.951], [8.086, 0.843, 7.874], [1.513, 7.539, 9.636], [3.244, 1.565, 8.444], [6.092, 9.52, 7.72], [2.317, 4.964, 10.033], [9.304, 9.105, 7.923], [6.905, 5.936, 5.917], [1.547, 9.244, 5.755], [5.449, 5.414, 8.167], [9.769, 4.477, 8.384], [0.288, 3.91, 7.284], [2.596, 6.413, 5.878], [5.701, 1.082, 12.894], [10.462, 9.365, 5.476], [10.015, 0.432, 9.913], [6.982, 0.121, 6.89], [1.577, 3.935, 14.668], [2.207, 6.073, 16.304], [2.14, 1.703, 5.766], [7.913, 10.227, 12.266], [7.391, 9.028, 13.235], [4.805, 9.402, 8.691], [7.857, 9.764, 5.822], [9.059, 3.235, 9.15], [3.657, 6.796, 19.817], [8.753, 5.523, 7.694], [1.642, 5.239, 5.28], [1.792, 2.834, 13.416], [5.622, 3.816, 6.016], [9.032, 7.354, 5.859], [8.516, 5.862, 6.13], [7.197, 1.198, 12.373], [4.952, 2.414, 6.364], [9.243, 3.182, 13.237], [9.152, 8.893, 6.288], [4.192, 6.049, 5.859], [2.104, 0.169, 5.214], [2.278, 7.878, 5.173], [9.487, 4.816, 5.269], [2.864, 2.228, 9.873], [4.059, 5.014, 18.172], [5.515, 5.344, 6.531], [2.284, 7.912, 8.256], [5.366, 9.322, 10.202], [2.138, 6.531, 7.433], [2.01, 1.713, 7.402], [9.206, 0.019, 8.709], [2.782, 4.847, 15.402], [1.165, 6.078, 10.322], [8.124, 3.364, 10.477], [3.814, 0.082, 8.282], [1.738, 9.137, 7.359], [10.387, 5.418, 9.582], [8.988, 3.847, 11.768], [5.68, 6.649, 10.44], [3.709, 7.877, 11.659], [5.234, 8.01, 11.18], [0.465, 4.179, 5.694], [3.65, 2.209, 5.417], [6.168, 8.278, 12.463], [7.316, 10.086, 23.782], [2.068, 3.075, 23.8], [7.59, 8.579, 19.708], [2.068, 10.08, 23.787], [4.511, 6.572, 23.848], [2.341, 8.338, 19.709], [5.94, 3.075, 22.308], [9.755, 3.079, 23.846], [7.315, 3.082, 23.776], [0.695, 10.08, 22.316], [9.757, 6.582, 23.839], [1.208, 4.487, 18.197], [3.749, 8.336, 14.432], [1.284, 8.372, 17.875], [3.455, 10.075, 19.54], [4.962, 3.199, 17.62], [7.543, 4.611, 19.776], [2.068, 6.582, 23.798], [4.511, 3.07, 23.843], [0.697, 3.081, 22.325], [2.758, 7.058, 13.176], [6.32, 1.353, 18.099], [10.08, 4.83, 22.03], [4.911, 10.2, 18.082], [2.104, 8.328, 21.836], [0.981, 10.027, 20.166], [8.686, 10.332, 19.683], [0.878, 1.433, 18.075], [7.352, 8.329, 21.831], [2.519, 8.234, 16.067], [10.079, 8.331, 22.024], [1.049, 6.598, 20.074], [2.107, 4.832, 21.843], [8.61, 8.33, 23.413], [3.36, 1.322, 23.421], [7.361, 1.35, 19.799], [3.994, 8.231, 17.53], [7.354, 4.838, 21.827], [2.319, 1.429, 19.697], [4.511, 10.072, 23.846], [9.055, 4.989, 18.452], [9.757, 10.08, 23.839], [8.607, 1.33, 23.41], [7.351, 1.331, 21.824], [0.861, 2.912, 20.242], [6.412, 8.693, 18.09], [10.079, 1.333, 22.026], [4.824, 1.323, 22.024], [8.76, 10.19, 16.681], [6.211, 3.081, 20.244], [4.829, 4.826, 22.033], [3.36, 8.322, 23.422], [1.252, 7.628, 14.388], [5.285, 6.634, 18.178], [8.607, 4.83, 23.413], [10.196, 3.158, 18.496], [5.941, 10.076, 22.313], [3.421, 3.115, 19.866], [6.245, 3.104, 16.076], [9.36, 6.524, 16.009], [2.104, 1.335, 21.836], [4.828, 8.324, 22.03], [2.364, 10.166, 15.936], [7.317, 6.581, 23.792], [8.713, 2.87, 19.837], [0.698, 6.581, 22.321], [5.946, 6.576, 22.318], [3.363, 4.823, 23.426], [2.594, 4.924, 19.675], [6.592, 6.611, 19.921], [8.481, 7.94, 13.72], [6.831, 9.658, 14.627], [3.536, 3.6, 16.15], [2.178, 1.74, 16.255], [7.844, 8.22, 16.199], [7.346, 1.19, 16.015], [6.448, 4.58, 18.171], [9.05, 7.987, 18.486], [10.211, 9.952, 18.243], [0.123, 6.44, 17.864], [5.176, 0.266, 16.169], [6.43, 6.521, 16.53], [7.859, 4.637, 16.341], [0.217, 2.485, 13.169], [2.626, 1.6, 14.028], [4.409, 10.459, 14.233], [3.632, 1.523, 17.916], [2.545, 3.455, 12.133], [8.105, 2.021, 13.547], [4.633, 4.152, 10.483], [9.978, 6.443, 13.894], [8.981, 2.69, 16.915]]}, "structure_after_r2SCAN": {"cell_angstrom": [10.5, 10.5, 29.0], "elements": "Si O O Si O O O O O O O O O O Si O O O O Si O Si O Si O O O Si O O Si O Si Si O O O O O Si O O Si Si Si Si Si O O O O O O Si Si O O O Si Si Si Si O O O O O O Si Si O O O O Hf O O Hf Hf O O Hf O O O O O Hf Hf O O Hf Hf O O Hf O O O O O Hf O O O Hf Hf Hf O O Hf O O O Hf O O O O O O O O Hf O Hf Hf Hf Hf O O O O O O O O Hf Hf Hf Hf O O O O Gd Gd Lu O O Lu Gd O O Gd O O Gd O O O O Gd O", "tags": "10011111001101001000000010101101100110010001010000011001001111001111100122122122222111111222112121112121222112121222112211221121211122121222111111111111111111111111", "positions_angstrom": [[5.694, 5.175, 9.759], [6.033, 1.217, 6.188], [3.886, 8.082, 8.504], [3.091, 3.685, 10.569], [9.136, 4.316, 14.174], [1.141, 6.294, 11.906], [6.331, 10.093, 20.072], [7.109, 4.484, 10.044], [4.447, 2.524, 7.915], [1.002, 2.716, 5.152], [3.587, 5.451, 13.982], [7.418, 1.919, 10.825], [8.086, 0.843, 7.874], [1.488, 7.54, 9.616], [3.244, 1.565, 8.444], [6.092, 9.52, 7.72], [2.33, 4.957, 9.923], [9.304, 9.105, 7.923], [6.905, 5.936, 5.917], [1.547, 9.244, 5.755], [5.449, 5.414, 8.167], [9.769, 4.477, 8.384], [0.288, 3.91, 7.284], [2.596, 6.413, 5.878], [5.758, 1.046, 12.77], [10.462, 9.365, 5.476], [10.102, 0.484, 9.841], [6.982, 0.121, 6.89], [1.668, 3.874, 14.632], [2.335, 6.048, 16.207], [2.14, 1.703, 5.766], [7.95, 10.143, 12.054], [7.477, 8.995, 13.116], [4.805, 9.402, 8.691], [7.857, 9.764, 5.822], [9.056, 3.202, 9.071], [3.866, 6.766, 19.714], [8.753, 5.523, 7.694], [1.642, 5.239, 5.28], [1.856, 2.8, 13.345], [5.622, 3.816, 6.016], [9.032, 7.354, 5.859], [8.516, 5.862, 6.13], [7.252, 1.12, 12.246], [4.952, 2.414, 6.364], [9.31, 3.096, 13.139], [9.152, 8.893, 6.288], [4.192, 6.049, 5.859], [2.104, 0.169, 5.214], [2.278, 7.878, 5.173], [9.487, 4.816, 5.269], [2.856, 2.219, 9.868], [4.24, 4.986, 18.061], [5.515, 5.344, 6.531], [2.284, 7.912, 8.256], [5.406, 9.298, 10.182], [2.138, 6.531, 7.433], [2.01, 1.713, 7.402], [9.245, 0.043, 8.681], [2.899, 4.81, 15.31], [1.186, 6.061, 10.28], [8.136, 3.305, 10.4], [3.814, 0.082, 8.282], [1.738, 9.137, 7.359], [10.378, 5.403, 9.589], [9.038, 3.746, 11.673], [5.759, 6.626, 10.472], [3.706, 7.829, 11.554], [5.255, 7.994, 11.165], [0.465, 4.179, 5.694], [3.65, 2.209, 5.417], [6.094, 8.345, 12.505], [7.57, 10.053, 23.665], [2.322, 3.042, 23.682], [7.77, 8.543, 19.603], [2.322, 10.047, 23.67], [4.766, 6.539, 23.731], [2.555, 8.309, 19.601], [6.195, 3.042, 22.191], [10.01, 3.046, 23.728], [7.57, 3.05, 23.658], [0.95, 10.048, 22.198], [10.011, 6.549, 23.722], [1.415, 4.411, 18.084], [3.877, 8.242, 14.364], [1.457, 8.38, 17.776], [3.645, 10.053, 19.428], [5.131, 3.158, 17.498], [7.731, 4.559, 19.664], [2.322, 6.549, 23.681], [4.766, 3.037, 23.726], [0.952, 3.048, 22.207], [2.826, 7.036, 13.122], [6.484, 1.314, 17.998], [10.335, 4.797, 21.913], [5.096, 10.166, 17.969], [2.358, 8.295, 21.719], [1.188, 9.97, 20.068], [8.859, 10.287, 19.588], [1.028, 1.357, 18.028], [7.606, 8.296, 21.714], [2.662, 8.213, 15.997], [10.333, 8.298, 21.907], [1.282, 6.561, 19.963], [2.361, 4.8, 21.726], [8.864, 8.297, 23.296], [3.614, 1.29, 23.304], [7.543, 1.304, 19.692], [4.144, 8.196, 17.449], [7.608, 4.805, 21.709], [2.524, 1.397, 19.594], [4.765, 10.04, 23.729], [9.247, 4.94, 18.365], [10.011, 10.047, 23.721], [8.861, 1.297, 23.292], [7.605, 1.298, 21.707], [1.074, 2.886, 20.134], [6.57, 8.648, 18.007], [10.334, 1.3, 21.908], [5.078, 1.29, 21.907], [8.93, 10.172, 16.644], [6.425, 3.032, 20.15], [5.084, 4.793, 21.916], [3.614, 8.289, 23.304], [1.359, 7.625, 14.335], [5.453, 6.599, 18.097], [8.862, 4.797, 23.296], [10.387, 3.122, 18.403], [6.196, 10.043, 22.196], [3.624, 3.07, 19.728], [6.405, 3.008, 15.966], [9.481, 6.502, 15.902], [2.358, 1.302, 21.719], [5.082, 8.291, 21.913], [2.612, 10.147, 15.836], [7.572, 6.548, 23.675], [8.892, 2.808, 19.69], [0.952, 6.548, 22.204], [6.201, 6.543, 22.201], [3.617, 4.79, 23.309], [2.804, 4.881, 19.561], [6.8, 6.564, 19.811], [8.517, 7.824, 13.496], [7.124, 9.73, 14.53], [3.699, 3.588, 16.043], [2.28, 1.742, 16.167], [7.961, 8.189, 16.123], [7.517, 1.113, 15.919], [6.616, 4.498, 18.081], [9.222, 7.956, 18.39], [10.372, 9.904, 18.196], [0.321, 6.399, 17.754], [5.393, 0.163, 16.069], [6.554, 6.471, 16.452], [8.026, 4.581, 16.265], [0.29, 2.418, 13.112], [2.722, 1.569, 13.905], [4.492, 10.398, 14.141], [3.801, 1.487, 17.782], [2.537, 3.511, 12.073], [8.196, 1.908, 13.421], [4.635, 4.15, 10.447], [10.076, 6.385, 13.776], [9.204, 2.642, 16.802]]}, "run_times": ["melt and quench of 2 cells with the learned potential PET-MAD, 64 runs (164 atoms): 1,991 to 5,593 s each on 4 vCPUs (AMD EPYC, Intel Xeon).", "r²SCAN relaxation in VASP, 128 runs (164 atoms): 2,190 to 6,919 s each on 16 vCPUs (AMD EPYC, Intel Xeon).", "a step, with no result as it stopped with an error, 8 runs: 3,705 to 4,633 s each on 16 vCPUs (AMD EPYC, Intel Xeon)."]}